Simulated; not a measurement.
{"subject": "A step of wet etching: the Ge–Si bond of GeH₂(SiH₃)–SiH₃, attacked in water by H₂SO₅, as an oxidant, with 3 further water molecules", "context": "The cluster is a free molecule that stands for one site of SiGe, with no lattice to hold it. The etchant is met in sulfuric acid with H₂O₂. Clusters and etchants are crossed systematically, so this needn't be a workable etch, and one step's rate isn't a film's etch rate.", "cluster_smiles": "[SiH3][GeH2:1][SiH3:2]", "etchant_smiles": "[OH:3][O:4]S(O)(=O)=O", "numbered_atoms": "1 is the centre, 2 leaves it, and 3 or an atom like it attacks, and parts from 4. Protons on N, O, S and halogens are free to move, so the names are of the starting forms.", "total_charge": 0, "method": {"search": "A learned potential (OrbMol-v2), with a correction for the solvent that we fitted to DFT, searched at random for the complexes, intermediates and saddles, with protons passing directly or by way of the other molecules. It kept only paths on which the named etchant breaks the named bond, though a water may bind the centre too, and which leave the cluster's other bonds whole. So an attack by another of the molecules, on another bond or on a capping group may be faster. Most of that search ran on a quicker network that we taught to copy the potential, which then refined the lowest. A further search sought only a 1,2-shift, in which the oxidant's O binds one end of the bond, and the other end moves on to it as the oxidant splits. All structures are closed shells, so no path by way of radicals, or of the solid's own electrons and holes, was searched.", "structures_and_vibrations": "B3LYP-D4 in PySCF, in a C-PCM continuum of water with SMD's radii (but at least 2 Å for metals), then converged the lowest candidates, followed each saddle downhill to both its ends by relaxations in short steps, and gave the vibrations, by differences of its forces. Its basis is def2-SVP on H to F, and def2-TZVP on heavier atoms without the main groups' f functions, with diffuse functions on N, chalcogens and halogens. Every structure, vibration and energy here is from DFT or beyond. ", "energies": "Final energies are single points by PySCF, in the def2-TZVPD basis with density fitting, in SMD's continuum of water at 25 °C, with SMD18's radii for Br and I and at least 2 Å for each metal. Elements past Kr have def2's scalar-relativistic core potentials, and there is no other relativity, no spin–orbit coupling and no counterpoise correction. The second continuum is C-PCM, with 1.2 times the van der Waals radii (1.32 Å for H, and at least 2.4 Å for metals) and no surface tensions. The values in a vacuum are on the same structures. There most ions with two or more negative charges don't bind their last electrons, which only the basis holds in. CCSD(T) is a composite estimate of its basis limit in a vacuum, with ωB97M-V's solvation energy added: Hartree–Fock in quadruple zeta, MP2's correlation extrapolated from triple and quadruple zeta (both by PySCF), and Psi4's DLPNO-CCSD(T) less its local MP2 in triple zeta, with its normal cut-offs, but for a tight one on pairs and looser ones on triples. The bases are jun-cc-pV(n+d)Z for H, B to F and Al to Cl, cc-pwCVnZ for the d block, and aug-cc-pwCVnZ less its highest diffuse shell for the heavier p block, with core potentials from Cu on. The d block's outer cores and the heavier p block's d shells are correlated, and other cores are frozen. On 14 small reactions of ours, the local approximation was 0.014 eV (0.6% of their mean size) from canonical CCSD(T) on average, and at most 0.04 eV (3%), and bound every complex a little too weakly.", "charges_and_bond_orders": "Charges, Wiberg's bond orders (both in intrinsic atomic orbitals) and frontier levels are ωB97M-V's in SMD. Atoms are numbered by their lines in that point's own structure, and angles are in degrees.", "free_energies": "A free energy adds to each method's energy the zero-point and thermal terms of a rigid rotor and harmonic oscillator, with Grimme's free-rotor entropy for soft modes, at 1 mol/L. Each state is the lowest arrangement that was found for it, with no symmetry number or entropy of conformers, so values are for one bond. Changes of conformer and of hydrogen bonds, the moves of protons away from an intermediate's centre or within the reactants' and products' complexes, and a metal's uptake of water are all taken to be fast.", "barriers_and_rates": "The barrier is the largest rise in free energy along the path, from the separate reactants, their complex, or any intermediate that is reached before that rise's top. B3LYP-D4, with estimated thermal terms, judges which minima off the path are so reached. But where such a minimum seemed deep enough to raise the barrier, and its way in lay within about 30 kJ/mol of that top, ωB97M-V at 25 °C settles it for all methods. Every method's barrier is along the path that is lowest by ωB97M-V, which needn't be its own lowest. Rates are Eyring's, with no tunnelling or recrossing. The continuum is that of pure water at 25 °C at every temperature, which is a rough stand-in for a hot or concentrated bath, and its own entropy is counted in the energy. Bringing molecules together costs a gas's entropy here, so a barrier from the separate reactants probably grows too fast with temperature, by roughly 15 kJ/mol in 100 K, and these rates give no reliable activation energy."}, "known_errors": "These calculations missed their check against measurements, in every method. On 31 measured rates of molecules in water, ωB97M-V's barriers are 13 kJ/mol (17%) off on average, which is over a hundredfold in rate. It orders 49 of 53 clearly different pairs of molecules' rates rightly, but its differences are about as far off as the measured ones are large. Against 19 etch rates of Si, Ge and their compounds, each taken as one site's barrier, it's 27 kJ/mol (30%) off, and orders only 16 of 21 clear pairs rightly, so it doesn't predict selectivities. Its 22 activation energies are 30 kJ/mol (51%) too low on average. No molecule tested an oxidation, fluoride's attack on Si, or any bond of Si or Ge but Si–O, and nothing tested HfO₂, ZrO₂, a low-k film or any III–V compound but AlN. For bonds of Ge, ωB97M-V rightly makes SiGe slower than Si in TMAH, but with a barrier 40 kJ/mol (46%) too high. That of Ge in H₂O₂ is 57 (83%) too high, which wrongly makes it slower than Si there, though it really etches far faster. In our oxidations by peroxides, ωB97M-V is on average 14 kJ/mol (about 12% of the barrier) above CCSD(T) at 100 highest saddles whose O–O is over 1.7 Å, by up to 49, but on average level with it at 292 shorter ones. So a barrier with a long O–O is probably too high, and its choice between two mechanisms with unlike O–O lengths is unreliable. The products' complex is the lowest oxidised form that was found, which may lie further steps beyond the last saddle. In our own tests, three new searches in place of the one, with an earlier and less thorough way of following them up, moved 102 barriers by 4 kJ/mol (6%) on average, 13 of them by over 10, and by at most 26. Converging and vibrating the structures again in a triple-zeta basis on every atom moved 21 smaller cases' barriers by 1.2 kJ/mol (1.4%) on average, and by at most 4. The forces leave out the grid's response. Adding it, on a finer grid, moved 34 structures' free energies by 0.3 kJ/mol on average (0.4% of a typical barrier), and by at most 3.", "separate_reactants": {"about": "The zero of every level is the cluster alone at 1 mol/L, and the etchant together with its waters at 1 mol/L, each in the continuum. That leaves out the coming together of HSO₅⁻ and H₃O⁺ from a dilute bath, whose free energy is +20 kJ/mol by ωB97M-V at 1 mol/L, from three waters round each.", "cluster": {"centre": "Ge2", "centre's_charge": 0.05, "centre's_neighbours": [{"atoms": "Ge2–Si3", "group": "SiH₃, which leaves", "length_ang": 2.391, "bond_order": 1.0, "charge": 0.44}, {"atoms": "Ge2–Si1", "group": "SiH₃", "length_ang": 2.391, "bond_order": 1.0, "charge": 0.44, "angle_from_the_leaving_atom": 111}, {"atoms": "Ge2–H7", "group": "H", "length_ang": 1.545, "bond_order": 0.97, "charge": -0.07, "angle_from_the_leaving_atom": 109}, {"atoms": "Ge2–H8", "group": "H", "length_ang": 1.545, "bond_order": 0.97, "charge": -0.07, "angle_from_the_leaving_atom": 109}], "highest_filled_eV": -9.633, "lowest_empty_eV": 1.108}, "etchant_with_its_waters": {"molecules": "HSO₅⁻ + H₃O⁺ + 2 H₂O", "highest_filled_eV": -10.793}}, "mechanism": "oxidation in one step", "lowest_path_found": [{"point": "the reactants' complex", "molecules": "HSO₅⁻ + GeSi₂H₈ + H₃O⁺ + 2 H₂O", "free_energy_at_25_C_kJ_per_mol": {"ωB97M-V": 30.4, "PBE0-D3(BJ)": 30.3, "r²SCAN-D4": 32.0, "LC-ωPBE-D3(BJ)": 29.0, "ωB97M-V in C-PCM": 39.2}, "energy_without_thermal_terms_by_ωB97M-V_kJ_per_mol": -23.4, "centre": "Ge2", "centre's_charge": 0.05, "centre's_neighbours": [{"atoms": "Ge2–Si3", "group": "SiH₃, which leaves", "length_ang": 2.393, "bond_order": 1.0, "charge": 0.44}, {"atoms": "Ge2–Si1", "group": "SiH₃", "length_ang": 2.395, "bond_order": 1.0, "charge": 0.43, "angle_from_the_leaving_atom": 111}, {"atoms": "Ge2–H16", "group": "H", "length_ang": 1.541, "bond_order": 0.96, "charge": -0.08, "angle_from_the_leaving_atom": 111}, {"atoms": "Ge2–H17", "group": "H", "length_ang": 1.547, "bond_order": 0.96, "charge": -0.07, "angle_from_the_leaving_atom": 109}]}, {"point": "saddle 1", "what": "Between the two ends of its descents, Ge2–O4 forms, Si3–O4 forms, Ge2–Si3 breaks, O4–O5 breaks, H21 moves from O10 to O9 and H22 moves from O4 to O12.", "unstable_mode_per_cm": "576i", "that_mode_mostly_changes": ["O4–O5", "Si3–O4", "Ge2–O4"], "free_energy_at_25_C_kJ_per_mol": {"ωB97M-V": 130.4, "PBE0-D3(BJ)": 108.9, "r²SCAN-D4": 78.2, "LC-ωPBE-D3(BJ)": 147.2, "ωB97M-V in C-PCM": 142.1}, "energy_without_thermal_terms_by_ωB97M-V_kJ_per_mol": 83.3, "centre": "Ge2", "centre's_charge": 0.08, "centre's_neighbours": [{"atoms": "Ge2–Si3", "group": "SiH₃(O), which leaves", "length_ang": 2.498, "bond_order": 0.77, "charge": 0.57}, {"atoms": "Ge2–Si1", "group": "SiH₃", "length_ang": 2.396, "bond_order": 0.98, "charge": 0.45, "angle_from_the_leaving_atom": 103}, {"atoms": "Ge2–O4", "group": "OH(O)(Si)", "length_ang": 2.699, "bond_order": 0.14, "charge": -0.41, "hydrogen_bonds_accepted": 0, "angle_from_the_leaving_atom": 46}, {"atoms": "Ge2–H16", "group": "H", "length_ang": 1.542, "bond_order": 0.95, "charge": -0.08, "angle_from_the_leaving_atom": 124}, {"atoms": "Ge2–H17", "group": "H", "length_ang": 1.546, "bond_order": 0.96, "charge": -0.06, "angle_from_the_leaving_atom": 100}], "other_changing_bonds": [{"atoms": "Si3–O4", "length_ang": 2.046, "bond_order": 0.29}, {"atoms": "O4–O5", "length_ang": 1.679, "bond_order": 0.72}, {"atoms": "O4–H22", "length_ang": 1.029, "bond_order": 0.65}, {"atoms": "O9–H21", "length_ang": 1.554, "bond_order": 0.17}, {"atoms": "O10–H21", "length_ang": 1.023, "bond_order": 0.65}, {"atoms": "O12–H22", "length_ang": 1.557, "bond_order": 0.18}]}, {"point": "the products' complex", "molecules": "GeSiH₅SO₄⁻ + SiH₄O + H₃O⁺ + 2 H₂O", "free_energy_at_25_C_kJ_per_mol": {"ωB97M-V": -418.9, "PBE0-D3(BJ)": -401.8, "r²SCAN-D4": -401.4, "LC-ωPBE-D3(BJ)": -419.2, "ωB97M-V in C-PCM": -416.0}, "energy_without_thermal_terms_by_ωB97M-V_kJ_per_mol": -476.9, "centre": "Ge2", "centre's_charge": 0.63, "centre's_neighbours": [{"atoms": "Ge2–Si3", "group": "SiH₃(O), which leaves", "length_ang": 4.494, "bond_order": 0, "charge": 1.03}, {"atoms": "Ge2–Si1", "group": "SiH₃", "length_ang": 2.397, "bond_order": 0.97, "charge": 0.44}, {"atoms": "Ge2–O9", "group": "O(S)", "length_ang": 1.895, "bond_order": 0.6, "charge": -0.9, "hydrogen_bonds_accepted": 1}, {"atoms": "Ge2–H16", "group": "H", "length_ang": 1.536, "bond_order": 0.95, "charge": -0.07}, {"atoms": "Ge2–H17", "group": "H", "length_ang": 1.533, "bond_order": 0.95, "charge": -0.07}]}], "barrier": {"at_25_C_kJ_per_mol": {"ωB97M-V": 130.4, "PBE0-D3(BJ)": 108.9, "r²SCAN-D4": 78.2, "LC-ωPBE-D3(BJ)": 147.2, "ωB97M-V in C-PCM": 142.1}, "range_over_the_methods_kJ_per_mol": 69.0, "that_range_as_percent_of_ωB97M-V's_barrier": 53, "by_ωB97M-V_it_runs": "from the separate reactants to saddle 1", "its_parts_by_ωB97M-V_kJ_per_mol": {"energy_in_a_vacuum": 62.6, "the_continuum": 20.7, "zero_point_energy": -2.0, "thermal_enthalpy": 2.7, "minus_T_times_entropy": 46.4}, "the_same_rise_by_the_structures'_B3LYP-D4_kJ_per_mol": 108.9}, "rates": [{"celsius": 25, "barrier_by_ωB97M-V_kJ_per_mol": 130.4, "log10_of_the_rate_per_second_with_1_mol_per_L_of_etchant_with_its_parts_together": {"ωB97M-V": -10.1, "PBE0-D3(BJ)": -6.3, "r²SCAN-D4": -0.9, "LC-ωPBE-D3(BJ)": -13.0, "ωB97M-V in C-PCM": -12.1}}, {"celsius": 80, "barrier_by_ωB97M-V_kJ_per_mol": 139.8, "log10_of_the_rate_per_second_with_1_mol_per_L_of_etchant_with_its_parts_together": {"ωB97M-V": -7.8, "PBE0-D3(BJ)": -4.6, "r²SCAN-D4": -0.1, "LC-ωPBE-D3(BJ)": -10.3, "ωB97M-V in C-PCM": -9.5}}, {"celsius": 130, "barrier_by_ωB97M-V_kJ_per_mol": 148.4, "log10_of_the_rate_per_second_with_1_mol_per_L_of_etchant_with_its_parts_together": {"ωB97M-V": -6.3, "PBE0-D3(BJ)": -3.5, "r²SCAN-D4": 0.5, "LC-ωPBE-D3(BJ)": -8.5, "ωB97M-V in C-PCM": -7.8}}], "net_reaction": {"about": "That bond's reaction with the neutral reagent, between separate molecules in the continuum with no explicit water, each at 1 mol/L but for water, which is pure. The path's own products may differ from these, as by taking up water. Against eight measured equilibria, ωB97M-V's net reactions are 28 kJ/mol (109%) too favourable for the four in which HF replaces a borate's OH, and 6 (47%) off on average for the rest.", "smiles": "O=S(=O)(O)OO + [SiH3][GeH2][SiH3] >> O=S(=O)(O)O + [SiH3][O][GeH2][SiH3]", "free_energy_at_25_C_kJ_per_mol": {"ωB97M-V": -440.6, "PBE0-D3(BJ)": -419.1, "r²SCAN-D4": -422.3, "LC-ωPBE-D3(BJ)": -437.4, "CCSD(T)": -444.2, "ωB97M-V in C-PCM": -437.7}, "energy_without_thermal_terms_by_ωB97M-V_kJ_per_mol": -444.6}, "other_saddles_or_held_points": {"about": "These are the structures' own B3LYP-D4 energies, with no thermal terms, above the reactants' complex. None is on the paths above.", "list": [{"between": ["the reactants' complex", "the products' complex"], "is_a_saddle": true, "energy_kJ_per_mol": 104.3, "changing_bonds_ang": ["Ge–Si 2.48", "Ge–O 2.70", "Si–O 1.90", "O–O 1.60", "O–H 1.47", "O–H 1.35", "O–H 1.05", "O–H 1.10"]}]}, "starts_in_the_search": 12496, "series": ["Ge–SiH₃, with H or SiH₃ on the centre, in which what changes is the number of SiH₃ groups on the centre", "Ge(SiH₃)–SiH₃, with H or OH on the centre, in which what changes is the number of OH groups on the centre", "Ge(SiH₃)–SiH₃, with H or F on the centre, in which what changes is the number of F groups on the centre", "MH₂ with two M′H₃ groups, one of which leaves, in which what changes is the elements M and M′", "GeH₂(SiH₃)–SiH₃ with each etchant"], "structures_ang": {"the separate cluster": ["Si -1.481 -1.152 -0.720", "Ge -0.502 0.791 0.270", "Si 1.864 0.550 0.514", "H -1.223 -2.344 0.131", "H -2.951 -0.991 -0.875", "H -0.888 -1.396 -2.061", "H -0.806 2.025 -0.609", "H -1.141 1.042 1.655", "H 2.465 1.764 1.126", "H 2.170 -0.618 1.382", "H 2.494 0.328 -0.813"], "the reactants' complex": ["Si 0.366 -3.024 1.206", "Ge -1.059 -1.156 1.669", "Si 0.019 0.421 3.111", "O 1.793 -0.810 -1.314", "O 1.380 0.167 -0.344", "S 1.980 1.669 -0.723", "O 1.264 2.445 0.275", "O 1.554 1.924 -2.101", "O 3.413 1.606 -0.568", "O -0.736 -1.097 -2.339", "O -1.017 1.481 -2.493", "O -1.574 2.416 -0.191", "H 0.160 -4.073 2.240", "H 1.794 -2.618 1.238", "H 0.067 -3.615 -0.125", "H -1.507 -0.479 0.359", "H -2.343 -1.669 2.362", "H -0.124 -0.032 4.521", "H -0.590 1.770 2.992", "H 1.467 0.516 2.802", "H 0.930 -0.984 -1.777", "H -1.279 -1.510 -1.646", "H -0.899 -1.615 -3.146", "H -1.368 1.834 -1.580", "H -1.025 0.465 -2.458", "H -0.040 1.721 -2.484", "H -1.974 1.738 0.377", "H -0.654 2.509 0.139"], "saddle 1": ["Si -3.823 -0.013 -1.105", "Ge -1.447 0.293 -1.046", "Si -0.574 -2.017 -0.662", "O 0.329 -0.770 0.686", "O 1.479 -1.224 1.823", "S 2.801 -0.384 1.518", "O 3.697 -0.874 2.548", "O 3.216 -0.691 0.153", "O 2.452 1.038 1.683", "O 1.667 2.459 -0.313", "O 2.274 0.753 -2.007", "O -1.302 0.048 2.518", "H -4.175 -1.105 -2.047", "H -4.304 -0.372 0.253", "H -4.496 1.239 -1.538", "H -1.113 1.491 -0.135", "H -0.864 0.585 -2.448", "H 0.790 -2.366 -1.116", "H -1.433 -2.478 -1.822", "H -1.093 -2.844 0.453", "H 1.950 1.938 0.520", "H -0.330 -0.426 1.398", "H 1.868 1.788 -1.124", "H 0.699 2.576 -0.260", "H 1.490 0.361 -2.426", "H 2.598 0.084 -1.357", "H -0.914 -0.096 3.396", "H -1.441 1.008 2.459"], "the products' complex": ["Si -0.470 0.122 -3.617", "Ge 1.385 0.785 -2.251", "Si -0.675 -2.760 -0.412", "O -1.085 -1.630 0.740", "O -0.828 2.730 -1.310", "S -0.590 1.856 -0.170", "O -0.302 2.565 1.076", "O -1.647 0.850 0.000", "O 0.732 1.048 -0.492", "O 0.274 -0.896 2.829", "O 2.298 -0.035 1.534", "O -0.830 1.314 3.461", "H -1.529 -0.443 -2.751", "H 0.004 -0.911 -4.572", "H -0.985 1.295 -4.361", "H 2.035 2.134 -2.594", "H 2.432 -0.292 -1.941", "H 0.394 -2.241 -1.299", "H -1.858 -3.114 -1.233", "H -0.193 -3.943 0.335", "H -0.276 -1.273 2.065", "H -0.214 -0.037 3.136", "H 1.143 -0.567 2.379", "H -1.332 -0.712 0.437", "H 2.795 0.661 1.994", "H 1.823 0.420 0.802", "H -0.710 1.823 2.622", "H -1.789 1.253 3.594"]}, "run_times": ["search by a learned potential (OrbMol-v2) plus a model of solvation, 3 runs (28 atoms): 291 to 836 s each on 32 vCPUs (AMD EPYC).", "convergence of saddles, with the descents to their ends, by B3LYP-D4 in C-PCM water, in PySCF, 2 runs (28 atoms): 931 to 1,023 s each on 16 vCPUs (AMD EPYC).", "relaxation of the lowest candidates by B3LYP-D4 in C-PCM water, in PySCF, 2 runs (28 atoms): 371 to 775 s each on 16 vCPUs (AMD EPYC).", "vibrations by B3LYP-D4 in C-PCM water, in PySCF, 4 runs (28 atoms): 604 to 1,215 s each on 32 vCPUs (AMD EPYC, Intel Xeon).", "def2-TZVPD single points in PySCF, in four functionals in SMD water, and in ωB97M-V also in C-PCM and a vacuum, 4 runs (28 atoms): 663 to 1,053 s each on 8 vCPUs (AMD EPYC, Intel Xeon).", "search by a learned potential (OrbMol-v2) plus a model of solvation, 5 runs (11 to 17 atoms): 19 to 750 s each on 16 vCPUs (AMD EPYC, Intel Xeon).", "relaxation of the lowest candidates by B3LYP-D4 in C-PCM water, in PySCF, 4 runs (7 to 12 atoms): 24 to 159 s each on 4 vCPUs (AMD EPYC).", "vibrations by B3LYP-D4 in C-PCM water, in PySCF, 4 runs (7 to 12 atoms): 86 to 196 s each on 4 vCPUs (AMD EPYC).", "relaxation of the lowest candidates by B3LYP-D4 in C-PCM water, in PySCF, 2 runs (17 atoms): 199 to 1,300 s each on 8 vCPUs (AMD EPYC).", "vibrations by B3LYP-D4 in C-PCM water, in PySCF, 2 runs (17 atoms): 233 to 281 s each on 16 vCPUs (AMD EPYC).", "def2-TZVPD single points in PySCF, in four functionals in SMD water, and in ωB97M-V also in C-PCM and a vacuum, 6 runs (7 to 17 atoms): 82 to 347 s each on 4 vCPUs (AMD EPYC, Intel Xeon).", "search by a learned potential (OrbMol-v2) plus a model of solvation, 2 runs (7 to 8 atoms): 141 to 193 s each on 4 vCPUs (AMD EPYC)."]}